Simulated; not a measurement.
{"formula": "Ta2NiS4", "space_group": "P-3m1", "property": "band gap", "method": {"name": "HSE06, without phonons or spin–orbit coupling", "program": "dft", "known_error": "In our tests HSE06 left no gap in two magnets that are measured to have one of about 1 eV or more."}, "notes": ["The calculation keeps the crystal's symmetry, so it could miss a gap that needs orbitals or charges to order, or atoms to pair.", "The remaining notes are on the crystal's structure and ground state.", "Without a U, r²SCAN+rVV10 can turn an insulating sulfide or selenide with moments into a metal, as r²SCAN did GaV₄S₈ in our tests, though most such metals had no gap in HSE06 either.", "r²SCAN+rVV10 can give a metal moments that are too large, or that the real one lacks, and can choose the wrong order."], "caution": "The crystal's structure or ground state is in some doubt; see the notes after the results.", "values": {"band_gap_eV": 0.0}, "structure": {"cell": {"a": 3.336, "c": 11.994}, "sites": [["Ni", "1a", 0, 0, 0], ["Ta", "2c", 0, 0, 0.2477], ["S", "2d", "1/3", "2/3", 0.116], ["S", "2d", "1/3", "2/3", 0.3758]], "relaxed_in": "r²SCAN+rVV10", "starting_structure": "a calculated one from the Materials Project"}, "ground_state": {"method": "r²SCAN+rVV10", "program": "dft", "energy_above_hull_meV_per_atom": 66, "band_gap_eV": 0.0, "band_gap_with_spin_orbit_eV": 0.0, "magnetic_order": "antiferromagnetic"}, "notes_on_the_results": {"notes": ["The valence and conduction bands overlap, by at least 0.23 eV.", "The remaining notes are on the crystal's structure and ground state.", "In its magnetic order, a distortion strains the crystal by up to 0.3% and shifts atoms by up to 0.06 Å, which is averaged out in the structure that is given."]}, "run_times": {"this_property": ["HSE06 single point with band energies, 2 runs (28 atoms, 36 k-points, bands at 16 k-points, spin-polarised): 38 to 56 min each on 32 vCPUs.", "PBEsol+U single point, 2 runs (28 atoms, 6 k-points, spin-polarised): 15 to 42 s each on 4 vCPUs (Intel Xeon).", "PBEsol+U search for the lowest filling of the orbitals (28 atoms, 6 k-points, spin-polarised, light settings): 2.8 min on 4 vCPUs (AMD EPYC 9R45).", "Together these used 51 vCPU-hours."]}}